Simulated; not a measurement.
{"formula": "CuAuF6", "space_group": "P2_1/c", "property": "Mössbauer parameters", "of": {"nucleus": "197Au"}, "method": {"name": "r²SCAN", "program": "dft", "known_error": "Those of linear gold(I) were 11 to 38% too small, and those of square-planar gold(III) up to 1.9 mm/s off, most of all where the measured one is near zero. These runs use the DFT code's usual PAW data, as the ground state did."}, "notes": ["The hyperfine field rests on the calculated magnetic order, leaves out its orbital and dipolar parts, which can be as large, and isn't given as a value. It has hardly been tested at this nucleus, and may be several times off.", "Spin–orbit coupling is left out, which can move the gradients at and beside Au. In our tests it moved some heavy elements' by next to nothing, and Bi's in Bi₂Se₃ by over half.", "The gradients are those of the magnetic state, whose order, uneven filling of the orbitals or slight distortion can give a site a gradient or an asymmetry that the structure's symmetry forbids.", "The line was fitted to shifts from −1.47 to +2.45 mm/s, so one outside that range may be further off.", "The remaining notes are on the crystal's structure and ground state.", "r²SCAN+U can choose the wrong magnetic order, or give one to a crystal that really has none.", "Where Cu is beyond divalent, the gap and the moments can be false: r²SCAN with a U gave both to LaCuO₃, whose films are paramagnetic metals (Wang et al., arXiv:2504.07369, 2025)."], "caution": "The crystal's structure or ground state is in some doubt; see the notes after the results.", "structure": {"cell": {"a": 5.208, "b": 5.378, "c": 9.383, "beta": 125.91}, "sites": [["Cu", "2a", 0, 0, 0], ["Au", "2d", 0.5, 0, 0.5], ["F", "4e", 0.1333, 0.046, 0.2582], ["F", "4e", 0.2252, 0.7064, 0.0634], ["F", "4e", 0.3971, 0.1902, 0.0637]], "relaxed_in": "r²SCAN+U (U = 3 eV on Cu)", "starting_structure": "a calculated one from the Alexandria database"}, "values": {"sites": {"Au": {"isomer_shift_mm_per_s": null, "quadrupole_splitting_mm_per_s": -1.29, "Vzz_1e21_V_per_m2": -12.1, "asymmetry": 0.14, "Vzz_axis": "towards a neighbouring F", "contact_hyperfine_field_T": null}}}, "ground_state": {"method": "r²SCAN+U", "program": "dft", "energy_above_hull_meV_per_atom": 34, "magnetic_order": "ferrimagnetic"}, "notes_on_the_results": {"notes": ["The parameters are for atoms at rest. Velocities are for the γ ray of 77.3 keV. They are calculated without the U, on the structure and in the magnetic order that r²SCAN+U gave. The splitting has the sign of eQVzz, for the ground level's tabulated quadrupole moment Q of +547 mb (Stone, IAEA, INDC(NDS)-0833, 2021).", "At Au the isomer shift comes out as −1.93 mm/s.", "At Au the calculation gives a contact hyperfine field of size 15.5 T.", "By Löwdin's projections in the DFT code, Au's d orbitals hold 8.53 electrons, and dxy + dx²−y² − (dxz + dyz)/2 − dz² is −0.38, with z along the axis of Vzz. These counts move charge from anions to cations, so they compare only between sites with like neighbours, and to about 0.03 electron. A positive imbalance makes Vzz more positive, but uneven p orbitals, which aren't counted, often outweigh it.", "The isomer shift is against a source in Pt, from the density at the nucleus by a straight line that is fitted to the measured shifts of 12 sites. It misses those by nearly a fifth of their range, so the shift isn't given as a value.", "The remaining notes are on the crystal's structure and ground state.", "Another structure of this formula, one from OQMD in space group P-1, lies 6 meV per atom below the crystal.", "The electrons with a U may settle in several states, and this is the lowest that a search found in this cell.", "The crystal has moments on Au, which has no U, and in our tests on such compounds the gap in r²SCAN+U was typically a third of HSE06's."]}, "run_times": {"this_property": ["r²SCAN single point with electric field gradients (16 atoms, 200 k-points, spin-polarised): 2.2 min on 4 vCPUs (Intel Xeon).", "r²SCAN single point (16 atoms, 48 k-points, spin-polarised): 36 s on 4 vCPUs (AMD EPYC).", "r²SCAN single point, 2 runs (16 atoms, 200 k-points, spin-polarised): 33 to 35 s each on 16 vCPUs (AMD EPYC).", "Together these used 29 vCPU-minutes."]}}